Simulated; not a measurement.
{"material": "amorphous SiO₂/largely crystalline HfO₂ with an oxide layer of 50% Lu and 50% Sr", "family": "dipole layers between amorphous silica and largely crystalline hafnia", "design": {"dopant": "Sr", "codopant": "Lu", "share": 50}, "added_cations_1e14_per_cm2": {"Lu": 3.63, "Sr": 3.63}, "method": "Learned potentials made this structure. NEP89 quenched the two films, and PET-MAD relaxed them, and then, with every mass set to 25 u, melted the middle of the stack at 5000 K, held it at 3200 K for 4.5 ps, cooled it to 1400 K in 9 ps and then to 100 K, and relaxed it. r²SCAN at 500 eV (PAW, Γ point, dipole correction) then relaxed it for up to 12 steps, towards 0.12 eV/Å. Atoms tagged 0 stayed where the potentials put them, and those tagged 2 moved as one body. The undoped stacks' and crystalline oxides' values were calculated beforehand in the DFT code, with the same PAW files. A threshold shift is the vacuum step of a blank, which is the same stack with a layer of HfO₂, less this stack's.", "check_against_measurements": "This method missed its check: for six elements, differences between mean shifts were 0.32 V off, where 0.25 was allowed and predicting no change gives 0.44. That supports a large change's direction, and not its size. The other quantities are unchecked. No measured shift was compared for Lu. Measured with Sr alone, in other stacks: the most negative of five caps of unknown dose (Kirsch et al., Applied Physics Letters, 2008), whose shifts were 0.25 to 0.6 V in size (Sivasubramani et al., VLSI Symposium 2007).", "limits": "There is no silicon channel, gate metal or fixed charge, and the layer was put at the interface by hand. The potentials have no explicit long-range electrostatics. PET-MAD's energies favour large dipoles more than r²SCAN's do, so it probably exaggerates differences between layers. The slab's free faces can set its gap. The melt's height is fixed by an assumed volume for each oxide, which the added thickness mostly repeats.", "note": "This is one small glass. Its step scatters from glass to glass by 0.6 to 1.2 V, depending on the layer, so only the mean of many is a prediction. A state's shares are as the DFT code divides it among the atoms, and another division would give other shares.", "zero_of_the_shifts": "The blank only adds HfO₂ to HfO₂, which should shift nothing, yet its vacuum step lies 0.26 ± 0.05 V from that of the stack with no layer, for an unknown cause. So the zero of these shifts is unsure by about that much, and those from the blank were mostly more negative than the measured ones.", "threshold_shift_of_all_cells_V": {"mean": -0.801, "standard_error": 0.08, "cells": 128, "mean_from_the_stack_with_no_layer": -0.537}, "r2SCAN": {"vacuum_step_hafnia_less_silica_eV": -1.708, "slab_gap_eV": 3.823, "highest_filled_state_shares": {"O": 0.93, "Si": 0.03, "Hf": 0.01, "Lu": 0.02, "Sr": 0.01}, "lowest_empty_state_shares": {"O": 0.4, "Si": 0.0, "Hf": 0.56, "Lu": 0.0, "Sr": 0.03}, "threshold_shift_V": 0.974, "largest_force_left_eV_per_angstrom": 0.113, "dopants": {"Lu": {"effective_coordination_number": 5.69, "oxygen_bond_angstrom": 2.225, "share_of_its_oxygens_on_Si": 0.64, "share_of_its_oxygens_on_Hf": 0.45}, "Sr": {"effective_coordination_number": 5.31, "oxygen_bond_angstrom": 2.54, "share_of_its_oxygens_on_Si": 0.52, "share_of_its_oxygens_on_Hf": 0.52}}, "Si_O_Si_bridges": 41, "oxygens_on_one_Si": 14, "O_O_bonds": 0}, "structure_from_the_learned_potentials": {"cell_angstrom": [10.5, 10.5, 29.0], "elements": "O O Si O O O O O O O Si O O O Si Si O O Si Si O O Si Si O O Si O Si Si O Si Si Si Si Si O Si Si O Si O Si O O O O O Si O O O O O O Si O O O O O O O Si O O Si O O O O O O Hf Hf Hf O O O Hf O O O O O Hf O O O Hf Hf Hf O O O Hf O O O O O Hf O O O O O O O Hf O O O O Hf O Hf O O Hf Hf O O O Hf O O O O O Hf O Hf Hf Hf Hf O Hf O O O Hf O Hf O Lu Lu Sr Lu O Sr Sr Lu O Sr O O O O O O O", "tags": "101000101101001011110110100000111000111111111010111100001000001000010111221122212111221111121222212112122121221211111212211122222221111211122221111111111111111111", "positions_angstrom": [[8.423, 8.714, 10.11], [10.096, 2.97, 6.141], [0.993, 9.664, 11.158], [10.276, 7.886, 8.264], [8.275, 9.634, 7.621], [0.673, 5.413, 7.383], [8.189, 4.867, 10.459], [6.567, 9.819, 5.476], [1.3, 6.212, 9.762], [2.155, 9.614, 12.186], [7.968, 6.648, 6.49], [5.85, 6.324, 10.572], [10.433, 0.871, 7.686], [6.603, 4.826, 8.482], [6.919, 8.038, 13.213], [10.237, 1.318, 6.131], [5.092, 2.91, 13.435], [4.935, 6.729, 14.772], [8.26, 2.013, 12.414], [1.555, 4.994, 10.815], [8.426, 7.992, 5.634], [4.081, 1.899, 11.171], [5.428, 2.467, 11.929], [3.906, 7.888, 8.04], [3.728, 7.228, 11.89], [9.047, 0.356, 5.506], [1.273, 0.52, 8.516], [5.052, 3.951, 6.66], [8.095, 9.594, 6.008], [8.754, 8.41, 8.573], [8.887, 2.358, 10.924], [4.938, 7.658, 10.96], [3.26, 2.524, 9.906], [2.573, 0.771, 5.977], [4.541, 2.48, 7.111], [5.128, 10.182, 6.141], [0.194, 8.134, 11.421], [3.507, 6.957, 15.444], [9.261, 8.972, 11.453], [8.428, 8.702, 12.786], [6.604, 4.968, 10.115], [5.969, 8.484, 11.958], [1.999, 9.481, 15.75], [2.794, 4.037, 10.286], [0.708, 10.179, 15.099], [2.347, 10.496, 7.412], [6.726, 1.49, 12.018], [4.578, 6.407, 7.891], [9.329, 3.727, 10.167], [0.203, 4.123, 10.877], [5.827, 3.819, 11.01], [8.183, 3.401, 13.287], [7.896, 7.128, 8.059], [5.435, 1.147, 6.823], [3.135, 2.264, 6.315], [9.962, 4.317, 7.103], [8.835, 1.015, 13.548], [4.354, 2.448, 8.718], [2.32, 7.533, 7.801], [6.473, 6.124, 6.133], [8.878, 5.3, 6.38], [1.109, 0.936, 5.296], [4.37, 8.336, 9.569], [0.96, 6.769, 8.276], [9.624, 3.639, 8.55], [4.681, 8.892, 7.026], [5.628, 5.337, 7.284], [1.907, 1.751, 9.397], [3.78, 10.468, 5.217], [2.956, 8.436, 14.825], [3.004, 0.128, 16.284], [1.199, 9.812, 9.57], [5.702, 5.768, 21.772], [6.957, 2.266, 23.354], [8.425, 3.905, 17.936], [5.928, 2.317, 19.536], [8.425, 5.77, 21.959], [5.702, 2.267, 21.772], [5.665, 0.518, 23.728], [5.962, 9.31, 19.638], [5.663, 7.523, 23.728], [1.674, 7.444, 20.005], [7.124, 0.465, 19.785], [9.715, 4.004, 20.09], [0.41, 4.019, 23.72], [9.541, 7.519, 22.247], [7.698, 4.026, 16.104], [2.244, 9.726, 19.096], [9.572, 5.712, 18.091], [8.539, 0.498, 18.201], [0.547, 2.467, 19.643], [6.959, 9.265, 23.354], [4.572, 0.555, 20.06], [3.177, 2.27, 21.968], [5.705, 9.264, 21.77], [9.539, 4.019, 22.246], [0.411, 0.518, 23.721], [7.113, 4.161, 19.458], [8.427, 9.268, 21.96], [4.675, 4.13, 19.992], [6.706, 6.388, 17.812], [4.289, 7.522, 22.258], [9.703, 9.236, 18.226], [8.106, 7.517, 23.777], [2.851, 4.019, 23.78], [7.087, 7.582, 20.012], [5.663, 4.021, 23.729], [1.669, 6.046, 17.897], [8.104, 4.019, 23.772], [1.702, 9.268, 23.354], [10.026, 0.572, 20.027], [0.409, 7.519, 23.721], [8.604, 0.438, 16.217], [1.726, 4.102, 19.779], [3.48, 0.601, 18.174], [6.829, 8.825, 14.656], [0.407, 6.437, 16.119], [0.453, 5.763, 21.764], [7.194, 9.169, 17.905], [1.703, 5.766, 23.352], [6.958, 5.769, 23.353], [9.814, 2.367, 17.946], [1.991, 1.901, 18.378], [7.281, 2.137, 17.972], [9.54, 0.52, 22.248], [3.174, 9.271, 21.968], [2.85, 0.519, 23.783], [3.175, 5.77, 21.966], [0.45, 2.267, 21.766], [8.106, 0.517, 23.775], [4.291, 0.52, 22.259], [4.465, 7.361, 19.949], [5.976, 5.849, 19.703], [0.468, 9.166, 19.745], [8.472, 7.529, 18.358], [4.291, 4.021, 22.257], [9.709, 7.462, 20.09], [2.954, 7.821, 18.521], [8.952, 7.476, 16.306], [0.452, 9.264, 21.766], [8.423, 2.268, 21.96], [1.704, 2.268, 23.352], [2.849, 7.519, 23.781], [0.554, 5.708, 19.619], [4.63, 9.218, 18.039], [1.813, 7.548, 12.94], [8.426, 5.079, 14.42], [3.188, 4.09, 17.925], [9.215, 9.233, 14.928], [0.197, 7.531, 14.432], [6.688, 1.929, 15.198], [10.316, 2.006, 15.286], [5.965, 7.931, 16.453], [1.861, 5.489, 12.294], [4.387, 5.166, 12.94], [7.201, 6.47, 13.385], [4.73, 2.166, 17.916], [10.291, 4.713, 15.439], [1.598, 8.376, 16.909], [4.01, 6.898, 17.012], [10.042, 10.407, 11.448], [2.334, 5.925, 15.134]]}, "structure_after_r2SCAN": {"cell_angstrom": [10.5, 10.5, 29.0], "elements": "O O Si O O O O O O O Si O O O Si Si O O Si Si O O Si Si O O Si O Si Si O Si Si Si Si Si O Si Si O Si O Si O O O O O Si O O O O O O Si O O O O O O O Si O O Si O O O O O O Hf Hf Hf O O O Hf O O O O O Hf O O O Hf Hf Hf O O O Hf O O O O O Hf O O O O O O O Hf O O O O Hf O Hf O O Hf Hf O O O Hf O O O O O Hf O Hf Hf Hf Hf O Hf O O O Hf O Hf O Lu Lu Sr Lu O Sr Sr Lu O Sr O O O O O O O", "tags": "101000101101001011110110100000111000111111111010111100001000001000010111221122212111221111121222212112122121221211111212211122222221111211122221111111111111111111", "positions_angstrom": [[8.332, 8.707, 10.08], [10.096, 2.97, 6.141], [0.919, 9.722, 11.11], [10.276, 7.886, 8.264], [8.275, 9.634, 7.621], [0.673, 5.413, 7.383], [8.176, 4.988, 10.447], [6.567, 9.819, 5.476], [1.245, 6.235, 9.776], [2.035, 9.709, 12.183], [7.968, 6.648, 6.49], [5.818, 6.444, 10.533], [10.433, 0.871, 7.686], [6.603, 4.826, 8.482], [6.756, 8.306, 13.088], [10.237, 1.318, 6.131], [4.956, 3.148, 13.405], [4.712, 7.07, 14.699], [8.15, 2.125, 12.389], [1.521, 5.01, 10.811], [8.426, 7.992, 5.634], [4.015, 1.991, 11.184], [5.324, 2.629, 11.932], [3.906, 7.888, 8.04], [3.647, 7.356, 11.808], [9.047, 0.356, 5.506], [1.273, 0.52, 8.516], [5.052, 3.951, 6.66], [8.095, 9.594, 6.008], [8.754, 8.41, 8.573], [8.733, 2.469, 10.89], [4.87, 7.775, 10.894], [3.228, 2.563, 9.877], [2.573, 0.771, 5.977], [4.541, 2.48, 7.111], [5.128, 10.182, 6.141], [0.101, 8.196, 11.379], [3.284, 7.346, 15.349], [9.184, 9.049, 11.383], [8.303, 8.855, 12.695], [6.58, 5.076, 10.1], [5.851, 8.72, 11.808], [1.811, 9.939, 15.525], [2.738, 4.076, 10.216], [0.516, 10.637, 14.9], [2.347, 10.496, 7.412], [6.601, 1.64, 12.084], [4.578, 6.407, 7.891], [9.284, 3.803, 10.151], [0.159, 4.139, 10.905], [5.785, 3.948, 11.004], [8.153, 3.482, 13.332], [7.896, 7.128, 8.059], [5.435, 1.147, 6.823], [3.135, 2.264, 6.315], [9.962, 4.317, 7.103], [8.849, 1.071, 13.359], [4.354, 2.448, 8.718], [2.32, 7.533, 7.801], [6.473, 6.124, 6.133], [8.878, 5.3, 6.38], [1.109, 0.936, 5.296], [4.324, 8.432, 9.514], [0.96, 6.769, 8.276], [9.624, 3.639, 8.55], [4.681, 8.892, 7.026], [5.628, 5.337, 7.284], [1.891, 1.757, 9.392], [3.78, 10.468, 5.217], [2.82, 8.839, 14.72], [2.788, 0.627, 16.041], [1.215, 9.793, 9.538], [5.356, 6.338, 21.53], [6.611, 2.836, 23.112], [8.126, 4.466, 17.736], [5.61, 2.871, 19.31], [8.079, 6.341, 21.717], [5.356, 2.837, 21.53], [5.319, 1.088, 23.487], [5.645, 9.857, 19.411], [5.317, 8.093, 23.486], [1.352, 8.008, 19.802], [6.802, 1.014, 19.578], [9.381, 4.546, 19.85], [0.064, 4.589, 23.478], [9.195, 8.089, 22.005], [7.319, 4.539, 15.929], [1.944, 10.278, 18.863], [9.268, 6.258, 17.906], [8.247, 1.036, 18.006], [0.227, 3.017, 19.397], [6.613, 9.835, 23.112], [4.242, 1.127, 19.81], [2.831, 2.84, 21.726], [5.359, 9.834, 21.528], [9.193, 4.589, 22.004], [0.065, 1.088, 23.479], [6.782, 4.723, 19.238], [8.081, 9.838, 21.718], [4.342, 4.681, 19.749], [6.456, 6.93, 17.606], [3.943, 8.092, 22.016], [9.424, 9.794, 17.992], [7.76, 8.087, 23.535], [2.505, 4.589, 23.538], [6.761, 8.135, 19.795], [5.317, 4.591, 23.487], [1.365, 6.587, 17.721], [7.758, 4.589, 23.53], [1.356, 9.838, 23.112], [9.7, 1.133, 19.791], [0.063, 8.089, 23.479], [8.316, 0.973, 16.026], [1.399, 4.644, 19.558], [3.171, 1.14, 17.93], [6.614, 9.165, 14.465], [0.103, 6.948, 15.974], [0.107, 6.333, 21.522], [6.899, 9.728, 17.692], [1.357, 6.337, 23.11], [6.612, 6.339, 23.112], [9.519, 2.93, 17.711], [1.691, 2.44, 18.142], [7.001, 2.687, 17.796], [9.194, 1.09, 22.006], [2.828, 9.841, 21.726], [2.504, 1.09, 23.541], [2.829, 6.34, 21.724], [0.104, 2.837, 21.524], [7.76, 1.088, 23.533], [3.945, 1.09, 22.017], [4.147, 7.944, 19.765], [5.647, 6.409, 19.463], [0.172, 9.73, 19.514], [8.189, 8.091, 18.143], [3.945, 4.591, 22.015], [9.39, 8.038, 19.864], [2.644, 8.353, 18.328], [8.738, 8.005, 16.138], [0.106, 9.834, 21.524], [8.077, 2.838, 21.718], [1.358, 2.838, 23.11], [2.503, 8.089, 23.539], [0.24, 6.258, 19.41], [4.327, 9.733, 17.805], [1.702, 7.63, 12.89], [8.211, 5.346, 14.244], [2.868, 4.627, 17.699], [9.025, 9.748, 14.708], [0.016, 7.958, 14.266], [6.286, 2.364, 15.312], [10.111, 2.446, 15.066], [5.682, 8.43, 16.269], [1.851, 5.527, 12.279], [4.419, 5.424, 12.918], [6.928, 6.717, 13.269], [4.455, 2.693, 17.638], [10.008, 5.172, 15.356], [1.356, 8.875, 16.704], [3.751, 7.311, 16.924], [9.959, 10.477, 11.273], [2.086, 6.358, 15.002]]}, "run_times": ["melt and quench of 2 cells with the learned potential PET-MAD, 64 runs (162 atoms): 1,963 to 6,374 s each on 4 vCPUs (AMD EPYC, Intel Xeon).", "r²SCAN relaxation, 128 runs (162 atoms): 132 to 959 s each on 16 vCPUs (AMD EPYC, Intel Xeon).", "HSE06 single point, 4 runs (162 atoms): 443 to 1,154 s each on 16 vCPUs (AMD EPYC, Intel Xeon)."]}